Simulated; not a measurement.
{"formula": "InCrAsO6", "space_group": "P4_2nm", "property": "phonon spectrum", "method": {"name": "harmonic phonons by finite displacements in r²SCAN+U", "program": "Our DFT code for the forces and phonopy 4.13 for the interpolation, with our own scripts for the force constants and sums", "known_error": "In our tests of r²SCAN, 11 of 136 crystals with a measured structure had an imaginary mode, and in 7 crystals whose lowest mode was at 20i to 73i cm⁻¹, VASP's lay within 9 cm⁻¹ of it."}, "notes": ["The force constants are from frozen waves at 6 distinct wavevectors, on a superlattice that is at least 9 Å across.", "The zone's boundary is listed only where a wave doubles the cell.", "The dispersion's lines are in the reciprocal axes of the conventional cell, and run from Γ up to the wave that doubles the primitive cell. A point with * is interpolated, which is least sure for the lowest branches, and can make a real mode imaginary. On a superlattice under 10 Å across, a low mode with * can be off by half or more, as one was in our test of HfVGe. Without the LO–TO splitting, its longitudinal modes may be too low at ζ = 0, and any interpolated point is less sure.", "A negative frequency is an imaginary one.", "The remaining notes are on the crystal's structure and ground state.", "r²SCAN+U can choose the wrong magnetic order, or give one to a crystal that really has none."], "caution": "Some of these results are doubtful; see the notes after them.", "values": {"has_imaginary_modes": true, "most_imaginary_frequency_cm-1": -16, "most_imaginary_at": "Z", "highest_frequency_cm-1": 829, "optical_frequencies_at_gamma_cm-1": [85, 85, 118, 127, 127, 157, 179, 179, 190, 208, 208, 237, 237, 256, 268, 273, 297, 297, 321, 327, 334, 334, 369, 369, 370, 380, 380, 426, 442, 452, 462, 462, 502, 502, 506, 521, 521, 523, 568, 575, 582, 582, 595, 620, 648, 648, 656, 706, 720, 813, 823], "frequencies_at_zone_boundary_cm-1": {"Z": [-16, -16, 71, 71, 126, 126, 149, 149, 150, 150, 196, 196, 206, 206, 219, 219, 251, 251, 281, 281, 305, 305, 333, 333, 350, 350, 363, 363, 421, 421, 445, 445, 447, 447, 484, 484, 514, 514, 536, 536, 572, 572, 582, 582, 606, 606, 647, 647, 657, 657, 713, 713, 819, 819], "A": [74, 74, 101, 101, 160, 160, 172, 179, 204, 204, 238, 239, 241, 241, 243, 246, 253, 253, 265, 265, 318, 326, 342, 342, 346, 349, 384, 398, 401, 401, 412, 412, 442, 449, 468, 468, 489, 504, 510, 510, 521, 549, 557, 557, 602, 602, 656, 656, 688, 693, 719, 721, 821, 822], "M": [80, 80, 99, 99, 137, 137, 171, 171, 205, 205, 227, 227, 242, 242, 249, 249, 277, 277, 280, 280, 322, 322, 337, 337, 348, 348, 376, 376, 404, 404, 421, 421, 443, 443, 449, 449, 510, 510, 522, 522, 533, 533, 548, 548, 600, 600, 657, 657, 691, 691, 720, 720, 821, 821], "X": [109, 109, 123, 123, 159, 159, 172, 172, 189, 189, 211, 211, 225, 225, 258, 258, 262, 262, 293, 293, 308, 308, 329, 329, 359, 359, 370, 370, 393, 393, 422, 422, 427, 427, 476, 476, 503, 503, 519, 519, 544, 544, 580, 580, 605, 605, 645, 645, 698, 698, 736, 736, 824, 824], "R": [125, 125, 138, 138, 149, 149, 178, 178, 194, 194, 203, 203, 219, 219, 259, 259, 272, 272, 282, 282, 299, 299, 318, 318, 339, 339, 380, 380, 412, 412, 423, 423, 454, 454, 460, 460, 489, 489, 527, 527, 543, 543, 586, 586, 602, 602, 643, 643, 696, 696, 738, 738, 823, 823]}, "dispersion_cm-1": {"(ζ, 0, 0)": {"ζ = 0": [0, 0, 0, 85, 85, 118, 127, 127, 157, 179, 179, 190, 208, 208, 237, 237, 256, 268, 273, 297, 297, 321, 327, 334, 334, 369, 369, 370, 380, 380, 426, 442, 452, 462, 462, 502, 502, 506, 521, 521, 523, 568, 575, 582, 582, 595, 620, 648, 648, 656, 706, 720, 813, 823], "ζ = 1/4*": [65, 89, 90, 114, 135, 142, 154, 157, 160, 182, 192, 201, 209, 226, 248, 263, 267, 268, 282, 301, 314, 325, 329, 341, 341, 352, 356, 370, 381, 385, 410, 443, 445, 460, 467, 476, 490, 504, 515, 529, 533, 558, 561, 599, 599, 603, 615, 639, 668, 680, 724, 734, 817, 828], "ζ = 1/2": [109, 109, 123, 123, 159, 159, 172, 172, 189, 189, 211, 211, 225, 225, 258, 258, 262, 262, 293, 293, 308, 308, 329, 329, 359, 359, 370, 370, 393, 393, 422, 422, 427, 427, 476, 476, 503, 503, 519, 519, 544, 544, 580, 580, 605, 605, 645, 645, 698, 698, 736, 736, 824, 824]}, "(ζ, ζ, 0)": {"ζ = 0": [0, 0, 0, 85, 85, 118, 127, 127, 157, 179, 179, 190, 208, 208, 237, 237, 256, 268, 273, 297, 297, 321, 327, 334, 334, 369, 369, 370, 380, 380, 426, 442, 452, 462, 462, 502, 502, 506, 521, 521, 523, 568, 575, 582, 582, 595, 620, 648, 648, 656, 706, 720, 813, 823], "ζ = 1/4*": [74, 94, 102, 115, 136, 158, 166, 181, 183, 193, 203, 203, 212, 243, 243, 256, 270, 275, 280, 300, 307, 316, 333, 345, 348, 352, 360, 370, 383, 390, 425, 434, 439, 457, 466, 466, 476, 510, 524, 529, 539, 552, 571, 576, 588, 595, 646, 655, 655, 685, 722, 746, 818, 828], "ζ = 1/2": [80, 80, 99, 99, 137, 137, 171, 171, 205, 205, 227, 227, 242, 242, 249, 249, 277, 277, 280, 280, 322, 322, 337, 337, 348, 348, 376, 376, 404, 404, 421, 421, 443, 443, 449, 449, 510, 510, 522, 522, 533, 533, 548, 548, 600, 600, 657, 657, 691, 691, 720, 720, 821, 821]}, "(0, 0, ζ)": {"ζ = 0": [0, 0, 0, 85, 85, 118, 127, 127, 157, 179, 179, 190, 208, 208, 237, 237, 256, 268, 273, 297, 297, 321, 327, 334, 334, 369, 369, 370, 380, 380, 426, 442, 452, 462, 462, 502, 502, 506, 521, 521, 523, 568, 575, 582, 582, 595, 620, 648, 648, 656, 706, 720, 813, 823], "ζ = 1/4*": [-13, -13, 78, 78, 78, 126, 126, 127, 171, 176, 188, 188, 207, 207, 222, 242, 242, 250, 284, 291, 291, 321, 334, 334, 343, 356, 356, 369, 401, 401, 443, 451, 457, 457, 491, 491, 510, 516, 523, 530, 530, 569, 574, 582, 582, 602, 609, 648, 648, 684, 711, 719, 815, 822], "ζ = 1/2": [-16, -16, 71, 71, 126, 126, 149, 149, 150, 150, 196, 196, 206, 206, 219, 219, 251, 251, 281, 281, 305, 305, 333, 333, 350, 350, 363, 363, 421, 421, 445, 445, 447, 447, 484, 484, 514, 514, 536, 536, 572, 572, 582, 582, 606, 606, 647, 647, 657, 657, 713, 713, 819, 819]}}, "density_of_states": {"bin_width_cm-1": 50, "percent_of_modes": [0, 3, 7, 9, 8, 10, 10, 7, 8, 7, 8, 6, 5, 4, 4, 0, 4], "percent_imaginary": "<0.1"}, "mean_frequency_cm-1": null, "zero_point_energy_meV_per_atom": null, "vibrational_entropy_J_per_K_mol_atoms": null, "isochoric_heat_capacity_J_per_K_mol_atoms": null}, "structure": {"cell": {"a": 4.548, "c": 9.026}, "sites": [["In", "2a", 0, 0, 0], ["Cr", "2a", 0, 0, 0.3306], ["As", "2a", 0, 0, 0.6638], ["O", "4c", 0.1767, 0.1767, 0.5041], ["O", "4c", 0.2036, 0.2036, 0.8133], ["O", "4c", 0.2166, 0.2166, 0.1777]], "relaxed_in": "r²SCAN+U (U = 1 eV on Cr)", "starting_structure": "a calculated one from the Alexandria database"}, "ground_state": {"method": "r²SCAN+U", "program": "our DFT code", "energy_above_hull_meV_per_atom": 127, "magnetic_order": "ferromagnetic"}, "notes_on_the_results": {"notes": ["No Born charges could be had, so the LO–TO splitting is left out near Γ, and the top of each band of modes may be too low. So may the highest frequency, and any gap between the bands may be too wide or not be real.", "There are imaginary modes at 1 of the 6 wavevectors that were calculated. The lowest calculated mode is 16i cm⁻¹ at Z. It has 32% of its kinetic energy on As, 30% on O, 26% on In and 12% on Cr, and moves the atoms mostly perpendicular to c. So the crystal would probably distort at 0 K, unless zero-point motion prevents it. Heat can make such a structure stable, which harmonic phonons can't show.", "The sums over the modes don't count as values, since they need every mode to be real. With every imaginary mode taken as a real one of the same size, the sums over the zone give a mean frequency of 395 cm⁻¹, a zero-point energy of 73.4 meV per atom, and at 298 K an entropy of 16.5 and a heat capacity of 18.2 J/(K·mol of atoms). The lowest gap in the spectrum runs from 747 to 813 cm⁻¹.", "The forces are those of its calculated ferromagnetic order at 0 K.", "The remaining notes are on the crystal's structure and ground state.", "In our tests on oxides of tetravalent or pentavalent Cr, so narrow a gap in r²SCAN with a U was typically a quarter of HSE06's. So it may be several times too narrow, though the only one that we could set against measurement was too wide."]}, "run_times": {"this_property": ["Our DFT code, r²SCAN+U single point, 74 runs (spin-polarised): from 31 s (18 atoms, 512 k-points) to 4.8 min (36 atoms, 256 k-points) on 16 vCPUs, summing to 3.7 h.", "Our DFT code, PBEsol+U single point, 10 runs (18 atoms, spin-polarised): from 9 s (75 k-points) to 60 s (256 k-points) on 4 vCPUs, summing to 3.5 min.", "Our DFT code, PBEsol+U search for the lowest filling of the orbitals, 2 runs (18 atoms, 18 k-points, spin-polarised, light settings): 10 to 38 s each on 4 vCPUs (Intel Xeon).", "Our DFT code, PBEsol+U relaxation (18 atoms, 100 k-points, spin-polarised, 6 steps): 14 s on 16 vCPUs (AMD EPYC).", "Our DFT code, PBEsol+U single point with band energies (18 atoms, 192 k-points, bands at 72 k-points, spin-polarised): 14 s on 16 vCPUs (AMD EPYC).", "Our DFT code, PBEsol+U single point with band energies (18 atoms, 192 k-points, bands at 3 k-points, spin-polarised): 25 s on 4 vCPUs (Intel Xeon).", "phonopy, phonon spectrum and thermal properties from given force constants (18 atoms): 2 s on 4 vCPUs (Intel Xeon).", "phonopy, phonon density of states from given force constants (18 atoms): 2 s on 4 vCPUs (Intel Xeon).", "phonopy, phonon dispersion from given force constants (18 atoms): 2 s on 4 vCPUs (Intel Xeon).", "Together these used 60 vCPU-hours."]}}